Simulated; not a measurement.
{"material": "amorphous SiO₂/largely crystalline HfO₂ with an oxide layer of 75% Y and 25% Tl", "family": "dipole layers between amorphous silica and largely crystalline hafnia", "design": {"dopant": "Tl", "codopant": "Y", "share": 75}, "added_cations_1e14_per_cm2": {"Tl": 1.81, "Y": 5.44}, "method": "Learned potentials made this structure. NEP89 quenched the two films, and PET-MAD relaxed them, and then, with every mass set to 25 u, melted the middle of the stack at 5000 K, held it at 3200 K for 4.5 ps, cooled it to 1400 K in 9 ps and then to 100 K, and relaxed it. r²SCAN at 500 eV (PAW, Γ point, dipole correction) then relaxed it for up to 12 steps, towards 0.12 eV/Å. Atoms tagged 0 stayed where the potentials put them, and those tagged 2 moved as one body. The undoped stacks' and crystalline oxides' values were calculated beforehand in the DFT code, with the same PAW files. A threshold shift is the vacuum step of a blank, which is the same stack with a layer of HfO₂, less this stack's.", "check_against_measurements": "This method missed its check: for six elements, differences between mean shifts were 0.32 V off, where 0.25 was allowed and predicting no change gives 0.44. That supports a large change's direction, and not its size. The other quantities are unchecked. No measured shift was compared for Tl. Measured with Y alone, in other stacks: −0.14 V for 0.1 nm of its oxide, and −0.22 V for 0.7 nm (Zheng et al., IEEE Transactions on Electron Devices, 2022).", "limits": "There is no silicon channel, gate metal or fixed charge, and the layer was put at the interface by hand. The potentials have no explicit long-range electrostatics. PET-MAD's energies favour large dipoles more than r²SCAN's do, so it probably exaggerates differences between layers. The slab's free faces can set its gap. The melt's height is fixed by an assumed volume for each oxide, which the added thickness mostly repeats.", "note": "This is one small glass. Its step scatters from glass to glass by 0.6 to 1.2 V, depending on the layer, so only the mean of many is a prediction. A state's shares are as the DFT code divides it among the atoms, and another division would give other shares.", "zero_of_the_shifts": "The blank only adds HfO₂ to HfO₂, which should shift nothing, yet its vacuum step lies 0.26 ± 0.05 V from that of the stack with no layer, for an unknown cause. So the zero of these shifts is unsure by about that much, and those from the blank were mostly more negative than the measured ones.", "threshold_shift_of_all_cells_V": {"mean": -0.614, "standard_error": 0.071, "cells": 126, "mean_from_the_stack_with_no_layer": -0.345}, "r2SCAN": {"vacuum_step_hafnia_less_silica_eV": -2.042, "slab_gap_eV": 3.866, "highest_filled_state_shares": {"O": 0.93, "Si": 0.01, "Hf": 0.0, "Tl": 0.01, "Y": 0.05}, "lowest_empty_state_shares": {"O": 0.41, "Si": 0.0, "Hf": 0.59, "Tl": 0.0, "Y": 0.0}, "threshold_shift_V": 0.673, "largest_force_left_eV_per_angstrom": 0.098, "dopants": {"Tl": {"effective_coordination_number": 5.78, "oxygen_bond_angstrom": 2.934, "share_of_its_oxygens_on_Si": 0.73, "share_of_its_oxygens_on_Hf": 0.33}, "Y": {"effective_coordination_number": 4.69, "oxygen_bond_angstrom": 2.234, "share_of_its_oxygens_on_Si": 0.62, "share_of_its_oxygens_on_Hf": 0.33}}, "Si_O_Si_bridges": 41, "oxygens_on_one_Si": 14, "O_O_bonds": 0}, "structure_from_the_learned_potentials": {"cell_angstrom": [10.5, 10.5, 29.0], "elements": "O O Si O O O O Si Si O O Si O O O Si O O Si Si Si O O Si O O O Si O O Si Si O O O O O Si Si O O O Si Si O O Si O O Si O O O O O O O O O Si O Si Si O O O O Si Si O O Si Hf O O O Hf Hf O O O Hf O Hf O Hf Hf O O Hf Hf O O O O Hf O O O O Hf Hf O Hf Hf O O O O O O O O O Hf Hf Hf Hf O O O O O Hf O O Hf O O O O Hf O O O Hf Hf O O O Hf O O O Tl O Y Y O Y O O Y O Tl O Y O O Y O O", "tags": "100010111010110001101101111100110011101101010001000101011110010100001000112212121111212222222122211212122112112211121222122111111112122211221221111111111111111111", "positions_angstrom": [[10.028, 1.935, 11.215], [0.514, 7.755, 8.011], [7.578, 5.099, 6.049], [5.448, 2.96, 7.403], [9.902, 9.824, 10.906], [6.96, 9.418, 5.832], [8.189, 9.967, 12.942], [0.018, 1.937, 12.851], [3.002, 0.322, 9.559], [1.35, 4.02, 5.465], [10.057, 8.233, 13.242], [0.034, 3.964, 6.449], [1.5, 0.789, 10.109], [6.396, 8.146, 12.124], [3.249, 5.728, 5.695], [6.077, 6.374, 8.303], [7.47, 6.648, 5.475], [10.115, 6.303, 10.016], [10.35, 0.7, 10.138], [3.808, 7.034, 6.459], [4.869, 2.672, 10.98], [5.58, 3.271, 12.31], [5.039, 7.69, 5.63], [0.281, 10.496, 16.331], [1.574, 7.724, 11.457], [6.962, 10.082, 10.656], [6.037, 1.858, 10.2], [5.552, 4.508, 13.373], [6.71, 7.757, 7.736], [0.316, 5.029, 7.641], [5.937, 0.328, 9.666], [2.723, 7.858, 12.613], [4.504, 6.445, 7.833], [2.979, 3.756, 7.536], [0.926, 1.488, 16.271], [3.026, 9.344, 13.094], [0.958, 5.16, 12.044], [4.164, 3.02, 8.36], [1.063, 6.274, 10.936], [5.805, 0.056, 13.255], [4.05, 3.232, 5.212], [1.913, 5.986, 9.528], [5.555, 2.891, 5.797], [9.771, 9.617, 12.535], [9.461, 0.794, 8.643], [3.743, 1.508, 8.769], [9.966, 0.881, 7.114], [4.471, 10.096, 9.982], [0.534, 10.145, 6.801], [2.902, 4.169, 5.945], [2.411, 9.718, 8.54], [6.025, 6.472, 9.956], [6.595, 4.036, 5.285], [3.673, 1.712, 11.433], [0.008, 2.388, 6.837], [9.43, 10.039, 15.622], [6.507, 4.296, 14.686], [6.156, 5.706, 12.467], [4.024, 7.108, 11.879], [0.559, 6.25, 8.652], [9.084, 4.483, 5.883], [6.715, 9.723, 12.212], [1.488, 8.949, 7.455], [4.434, 3.756, 9.802], [8.576, 0.774, 6.303], [6.12, 1.372, 5.622], [6.996, 5.216, 7.584], [7.029, 0.372, 6.558], [5.589, 6.892, 11.511], [2.605, 8.134, 6.569], [6.599, 0.377, 8.182], [6.583, 7.89, 6.112], [1.605, 1.976, 18.161], [0.256, 8.898, 19.878], [6.5, 5.464, 23.78], [1.581, 0.216, 21.974], [4.334, 3.647, 19.618], [2.692, 8.963, 22.256], [8.349, 3.915, 18.052], [9.358, 3.714, 21.775], [5.774, 3.89, 17.948], [1.764, 5.475, 18.088], [5.43, 1.751, 19.279], [9.735, 3.754, 19.63], [4.058, 1.966, 23.744], [1.657, 8.874, 18.384], [0.106, 0.213, 23.361], [4.111, 0.217, 21.78], [9.306, 1.966, 23.735], [2.695, 1.966, 22.264], [7.942, 5.463, 22.252], [9.305, 5.469, 23.731], [6.502, 8.959, 23.78], [2.986, 2.003, 20.161], [1.249, 1.964, 23.788], [5.357, 0.21, 23.365], [4.108, 3.713, 21.78], [3.023, 7.332, 18.1], [7.878, 0.225, 18.304], [6.827, 3.711, 21.973], [4.341, 7.2, 19.605], [5.355, 7.211, 23.358], [8.254, 7.122, 18.126], [5.356, 3.712, 23.366], [7.944, 1.963, 22.258], [8.25, 5.452, 20.16], [5.508, 5.414, 20.015], [1.578, 3.714, 21.974], [5.734, 7.032, 18.066], [0.499, 7.147, 17.88], [9.356, 7.213, 21.769], [6.828, 0.212, 21.97], [2.966, 8.914, 20.134], [5.402, 9.145, 19.409], [7.152, 2.166, 18.216], [0.103, 3.714, 23.363], [6.99, 8.791, 18.183], [2.692, 5.466, 22.258], [1.248, 5.466, 23.782], [9.36, 0.218, 21.773], [1.355, 9.232, 16.235], [4.106, 7.211, 21.774], [6.501, 1.96, 23.784], [4.126, 0.227, 19.703], [8.225, 2.077, 20.046], [2.791, 0.188, 18.215], [9.421, 0.155, 19.666], [3.146, 3.362, 18.012], [0.281, 5.492, 19.841], [3.012, 5.383, 19.854], [2.46, 5.163, 16.248], [0.103, 7.213, 23.355], [8.212, 8.912, 20.088], [1.575, 7.214, 21.963], [4.058, 8.962, 23.73], [7.942, 8.962, 22.25], [6.954, 5.49, 18.62], [7.478, 2.053, 16.25], [6.826, 7.213, 21.963], [1.25, 8.96, 23.78], [9.666, 7.175, 19.632], [9.307, 8.964, 23.726], [4.056, 5.466, 23.736], [0.221, 1.888, 19.675], [8.548, 4.291, 11.004], [1.458, 2.541, 13.276], [4.363, 3.771, 16.039], [8.628, 3.829, 15.302], [10.204, 5.375, 15.015], [1.722, 4.708, 14.012], [9.296, 2.622, 13.683], [0.576, 3.776, 18.021], [0.282, 7.521, 15.069], [4.055, 4.686, 13.962], [4.323, 7.818, 15.544], [4.06, 1.944, 15.204], [7.383, 0.225, 15.04], [2.155, 7.007, 13.922], [0.165, 0.33, 13.186], [3.38, 0.961, 13.434], [6.505, 9.312, 16.376], [0.123, 10.446, 18.001]]}, "structure_after_r2SCAN": {"cell_angstrom": [10.5, 10.5, 29.0], "elements": "O O Si O O O O Si Si O O Si O O O Si O O Si Si Si O O Si O O O Si O O Si Si O O O O O Si Si O O O Si Si O O Si O O Si O O O O O O O O O Si O Si Si O O O O Si Si O O Si Hf O O O Hf Hf O O O Hf O Hf O Hf Hf O O Hf Hf O O O O Hf O O O O Hf Hf O Hf Hf O O O O O O O O O Hf Hf Hf Hf O O O O O Hf O O Hf O O O O Hf O O O Hf Hf O O O Hf O O O Tl O Y Y O Y O O Y O Tl O Y O O Y O O", "tags": "100010111010110001101101111100110011101101010001000101011110010100001000112212121111212222222122211212122112112211121222122111111112122211221221111111111111111111", "positions_angstrom": [[9.975, 1.709, 11.244], [0.514, 7.755, 8.011], [7.578, 5.099, 6.049], [5.448, 2.96, 7.403], [9.964, 9.621, 10.708], [6.96, 9.418, 5.832], [8.254, 9.723, 12.731], [0.044, 1.577, 12.831], [3.007, 0.32, 9.556], [1.35, 4.02, 5.465], [9.992, 7.85, 12.92], [0.034, 3.964, 6.449], [1.498, 0.766, 10.106], [6.384, 7.946, 12.118], [3.249, 5.728, 5.695], [6.077, 6.374, 8.303], [7.47, 6.648, 5.475], [10.125, 6.289, 10.016], [10.358, 0.586, 10.086], [3.808, 7.034, 6.459], [4.92, 2.531, 10.96], [5.695, 3.056, 12.281], [5.039, 7.69, 5.63], [0.378, 10.018, 16.041], [1.648, 7.595, 11.418], [6.938, 9.811, 10.509], [6.086, 1.687, 10.237], [5.645, 4.296, 13.311], [6.71, 7.757, 7.736], [0.316, 5.029, 7.641], [5.932, 0.201, 9.631], [2.782, 7.592, 12.582], [4.504, 6.445, 7.833], [2.979, 3.756, 7.536], [1.038, 0.993, 15.968], [3.179, 9.028, 13.133], [0.948, 4.971, 11.918], [4.164, 3.02, 8.36], [1.072, 6.168, 10.899], [5.882, -0.13, 13.117], [4.05, 3.232, 5.212], [1.92, 5.928, 9.488], [5.555, 2.891, 5.797], [9.811, 9.304, 12.312], [9.461, 0.794, 8.643], [3.743, 1.508, 8.769], [9.966, 0.881, 7.114], [4.448, 10.033, 9.947], [0.534, 10.145, 6.801], [2.902, 4.169, 5.945], [2.411, 9.718, 8.54], [6.059, 6.362, 9.939], [6.595, 4.036, 5.285], [3.69, 1.598, 11.399], [0.008, 2.388, 6.837], [9.524, 9.505, 15.363], [6.575, 4.076, 14.638], [6.237, 5.507, 12.423], [4.052, 6.81, 11.855], [0.559, 6.25, 8.652], [9.084, 4.483, 5.883], [6.749, 9.505, 12.071], [1.488, 8.949, 7.455], [4.502, 3.672, 9.832], [8.576, 0.774, 6.303], [6.12, 1.372, 5.622], [6.996, 5.216, 7.584], [7.029, 0.372, 6.558], [5.622, 6.682, 11.488], [2.605, 8.134, 6.569], [6.599, 0.377, 8.182], [6.583, 7.89, 6.112], [1.68, 1.5, 17.867], [0.318, 8.425, 19.571], [6.579, 4.966, 23.46], [1.66, -0.282, 21.654], [4.396, 3.167, 19.338], [2.771, 8.465, 21.936], [8.407, 3.448, 17.747], [9.437, 3.216, 21.455], [5.829, 3.406, 17.726], [1.803, 5.002, 17.829], [5.485, 1.259, 19.008], [9.798, 3.265, 19.315], [4.137, 1.468, 23.424], [1.723, 8.387, 18.077], [0.184, -0.286, 23.041], [4.19, -0.281, 21.46], [9.385, 1.468, 23.415], [2.774, 1.468, 21.945], [8.021, 4.965, 21.932], [9.384, 4.97, 23.411], [6.58, 8.461, 23.46], [3.042, 1.504, 19.849], [1.328, 1.466, 23.468], [5.436, -0.288, 23.045], [4.187, 3.215, 21.461], [3.069, 6.831, 17.813], [7.947, -0.253, 18.01], [6.906, 3.213, 21.653], [4.403, 6.726, 19.296], [5.434, 6.713, 23.038], [8.312, 6.638, 17.789], [5.435, 3.214, 23.046], [8.023, 1.465, 21.938], [8.317, 4.974, 19.844], [5.573, 4.955, 19.734], [1.657, 3.216, 21.654], [5.786, 6.553, 17.764], [0.539, 6.682, 17.598], [9.434, 6.714, 21.449], [6.907, -0.286, 21.65], [3.031, 8.428, 19.823], [5.462, 8.667, 19.089], [7.192, 1.686, 17.962], [0.182, 3.216, 23.043], [7.049, 8.309, 17.87], [2.771, 4.967, 21.938], [1.327, 4.968, 23.462], [9.439, -0.281, 21.453], [1.432, 8.748, 15.964], [4.185, 6.713, 21.454], [6.58, 1.462, 23.464], [4.187, -0.262, 19.387], [8.302, 1.603, 19.745], [2.859, -0.299, 17.905], [9.497, -0.331, 19.348], [3.183, 2.928, 17.764], [0.337, 5.005, 19.532], [3.072, 4.905, 19.588], [2.483, 4.682, 16.011], [0.182, 6.715, 23.035], [8.279, 8.408, 19.765], [1.654, 6.716, 21.643], [4.137, 8.464, 23.41], [8.021, 8.464, 21.93], [7.002, 5.022, 18.328], [7.48, 1.643, 16.019], [6.905, 6.715, 21.643], [1.329, 8.462, 23.46], [9.72, 6.701, 19.305], [9.386, 8.466, 23.406], [4.135, 4.968, 23.416], [0.289, 1.401, 19.373], [8.739, 4.187, 11.055], [1.468, 2.234, 13.205], [4.428, 3.417, 15.858], [8.679, 3.491, 15.236], [10.224, 5.017, 14.82], [1.771, 4.398, 13.848], [9.326, 2.141, 13.744], [0.614, 3.28, 17.708], [0.164, 7.179, 14.81], [4.126, 4.425, 13.845], [4.441, 7.404, 15.257], [4.13, 1.574, 15.102], [7.483, -0.139, 14.824], [2.136, 6.701, 13.816], [0.257, -0.052, 13.031], [3.463, 0.657, 13.344], [6.584, 8.865, 16.082], [0.201, 9.985, 17.702]]}, "run_times": ["melt and quench of 2 cells with the learned potential PET-MAD, 64 runs (162 atoms): 1,993 to 5,493 s each on 4 vCPUs (AMD EPYC, Intel Xeon).", "r²SCAN relaxation, 126 runs (162 atoms): 98 to 1,571 s each on 16 vCPUs (AMD EPYC, Intel Xeon).", "HSE06 single point, 3 runs (162 atoms): 834 to 1,563 s each on 16 vCPUs (Intel Xeon)."]}